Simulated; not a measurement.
{"formula": "Sc3Zr3FeBi2", "space_group": "P-62m", "property": "magnetic ground state among collinear orders", "method": {"name": "r²SCAN", "program": "dft", "known_error": "On metals of V to Ni other than oxides and halides in our tests, it told rightly whether a magnet has a net moment or is an antiferromagnet in 82 of 96, made strong magnets' net moments 14% too large on average, and gave moments to 13 of 22 that have no magnetic order. Its competing phases and elements may have used any of our builds. Put on one zero, their energies agreed within 0.13 meV per atom in nine of ten, but about one magnetic run in fifty ended in another state."}, "notes": ["The moments are spins alone, and a site's is that within a sphere whose radius is about 0.4 of its atom's shortest bond.", "The values with spin–orbit coupling rest on a further run, with no atom moved and the spins started along c. All the others leave it out.", "The polarisation is averaged over about 0.1 eV.", "Moments that are too large can reverse the polarisation's sign, as they do in iron.", "r²SCAN puts the magnetic metals Cr, Fe and Co too low in energy beside many of their compounds, so one that has been made can seem unstable, most of all where that element is among its competing phases.", "In our tests r²SCAN made most magnetic metals' net moments too large, a few by over half. A weak moment can be several times too large, and even a large one may not be real."], "caution": "Some of these results are doubtful; see the notes after them.", "structure": {"cell": {"a": 7.783, "c": 3.836}, "sites": [["Sc", "3f", 0.2382, 0, 0], ["Zr", "3g", 0.6139, 0, 0.5], ["Fe", "1b", 0, 0, 0.5], ["Bi", "2c", "1/3", "2/3", 0]], "relaxed_in": "r²SCAN", "starting_structure": "a calculated one from the Open Quantum Materials Database"}, "values": {"magnetic_order": "ferromagnetic", "kind_of_order_is_decided_in_this_method": true, "net_moment_μB_per_formula_unit": 1.13, "magnetisation_T": 0.066, "site_moments_μB": {"Sc": -0.17, "Zr": -0.07, "Fe": 2.47}, "spin_polarisation_at_fermi_level_percent": 36, "with_spin_orbit": {"sizes_of_spin_moments_μB": {"Sc": 0.17, "Fe": 2.47}, "net_spin_moment_μB_per_formula_unit": 1.19}, "without_it_on_the_same_k_points": {"sizes_of_spin_moments_μB": {"Sc": 0.17, "Fe": 2.47}, "net_spin_moment_μB_per_formula_unit": 1.18}, "list_of_orders": [{"order": "parallel spins", "energy_meV_per_magnetic_atom": 0}, {"order": "spins opposed in none of the Fe–Fe pairs at 3.84 Å and 1/3 at 7.78 Å", "energy_meV_per_magnetic_atom": 20}, {"order": "spins opposed in none of the Fe–Fe pairs at 3.84 Å and 2/3 at 7.78 Å", "energy_meV_per_magnetic_atom": 37}, {"order": "spins opposed in all of the Fe–Fe pairs at 3.84 Å and 2/3 at 7.78 Å", "energy_meV_per_magnetic_atom": 169}]}, "ground_state": {"method": "r²SCAN", "program": "dft", "energy_above_hull_meV_per_atom": 111}, "notes_on_the_results": {"notes": ["By their coarse meshes of k-points, the list's energies can be several meV off.", "This is the lowest state found from six collinear starts. The list's distances and energies, per Fe, are from rougher runs with fewer k-points, on the structure relaxed from parallel spins. With the two compared states relaxed and with the full k-points, the best other state of short period (spins opposed in none of the pairs at 3.84 Å and 2/3 at 7.78 Å) lies 33 meV per Fe higher. An order that turns over less often, as with two layers up and two down, or unevenly, as with one spin in four, lies closer to parallel spins, at +19.5 meV per Fe with the full k-points, but isn't counted as the best other state. The list leaves out further states, from +185 up."]}}